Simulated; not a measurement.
{"material": "P6/mmm SrPd₅(10-10) on P-62m Pt₂Ge(10-10)", "family": "joints between two conductors", "design": {"substrate": "Pt2Ge", "film": "SrPd5", "fit": 1}, "method": "One abrupt interface between two stoichiometric slabs in vacuum, at 0 K, with the film strained to the substrate. Indices are on the axes of each space group's standard setting. Each crystal was relaxed beforehand in r²SCAN+rVV10 in VASP. The learned potential PET-MAD ranked its faces and endings, and with D3 chose the arrangement, and but for magnetic metals and some other magnets set the film's thinning and inner displacements and each slab's far face, which DFT holds as they are. r²SCAN+rVV10 in our DFT code (PAW, 480 eV, dipole correction) relaxed up to 6 Å on each side of the interface, and the same atoms of each slab alone, for up to three pairs of endings. The values are those of the pair with the highest work of separation less the cost of its two cuts, which is the potential's less what the bare slabs gain in DFT.", "check_against_measurements": {"summary": "The works were compared with published values for 30 pairs. The 6 pairs of solid elements, whose values rest on estimated surface energies, were 0.27 J/m² off (root mean square), but the 24 of a metal on a carbide, nitride or boride, mostly measured as liquid drops and then raised by 28% (the median by which the solid metals' calculated surface energies exceed their liquids' measured surface tensions), were 1.3 J/m² too high on average, and their differences hardly beat predicting none (1.15 against 1.26 J/m²). The work functions of 41 faces, nearly all of elements, were 0.31 eV off, and 0.11 eV too low on average. Works between other compounds, and the distance, are unchecked. About a fifth of the library was added after this comparison: most of its magnets, ordered alloys and semimetals, every crystal of over 24 atoms, and those with Pr, Nd or a noble gas.", "properties": {"work of separation": {"bar": "missed, with an error in a change of 1.18 J/m², against a bar of 0.45 and 1.44 for predicting no change", "least_change_taken_as_resolved": "1.45 J/m²"}, "contact potential": {"bar": "missed, with an error in a change of 0.41 eV, against a bar of 0.30 and 0.82 for predicting no change", "least_change_taken_as_resolved": "0.45 eV"}}}, "warnings": ["Nothing tests how far the two crystals would react in time, or whether this interface could be grown. Other faces, endings or oxygen contents can give very different values."], "substrate": {"formula": "Pt2Ge", "space_group": "P-62m", "lattice_lengths_A": [6.712, 6.712, 3.548], "face": "(10-10)", "cells_in_the_ending": 1, "outer_planes_before_relaxing": "PtGe, Pt at 0.6 Å, Pt₂Ge at 2.2 Å", "on_the_relaxed_bare_face": "each element's outermost atom lies at a depth of 0.0 Å for Ge and 0.1 Å for Pt", "bare_work_function_eV": 5.12}, "film": {"formula": "SrPd5", "space_group": "P6/mmm", "lattice_lengths_A": [5.387, 5.387, 4.39], "face": "(10-10)", "cells_in_the_ending": 1, "outer_planes_before_relaxing": "Pd, Pd₂ at 0.8 Å, Pd at 1.6 Å", "on_the_relaxed_bare_face": "each element's outermost atom lies at a depth of 0.0 Å for Pd and 2.9 Å for Sr", "note": "The lattice lengths are the unstrained crystal's, and the bare levels the strained film's.", "bare_work_function_eV": 5.31}, "fit": "4 cells of SrPd₅(10-10) on 4 of Pt₂Ge(10-10), with [1-21-3] along [0001], in 95.3 Å² and 144 atoms; the film is strained by +3.5% and −2.7% in the plane and +0.1% along its normal", "values": {"work_of_separation_J_per_m2": 3.17, "shortest_distance_across_A": 2.34, "contact_potential_eV": 0.19}, "standard_errors": {}, "definitions": {"work_of_separation_J_per_m2": "The energy to part the interface into two relaxed slabs, with the film still strained.", "shortest_distance_across_A": "The shortest distance between an atom of the substrate and one of the film.", "contact_potential_eV": "The film's work function less the substrate's, on the bare faces that join."}, "search": ["the learned potential PET-MAD, with D3's dispersion, relaxed 32 placings of 2 pairs of endings, and has a work of separation of 3.50 J/m² for this one", "Pt₂Ge ends, before relaxing and in one cell of its face, in PtGe, Pt at 0.6 Å, Pt₂Ge at 2.2 Å", "SrPd₅ ends, before relaxing and in one cell of its face, in Pd, Pd₂ at 0.8 Å, Pd at 1.6 Å"], "other_endings": ["in the same DFT with SrPd₅ ending in SrPd, Pd at 1.6 Å, Pd₂ at 2.3 Å, which ranks 0.59 J/m² behind: contact potential −2.02 eV and work of separation 2.59 J/m², with a bare work function of 3.10 eV for SrPd₅ and Pd–Ge nearest across (its joined cell's furthest atom, of Ge, moved 1.91 Å; less sure, for a rearranged joined cell and a slab that may have changed form)"], "bonding": "shortest distance across 2.34 Å (Pd–Ge, the film's atom first); contacts within 1.17 times their covalent radii and 0.7 Å of both atoms' shortest: Pd–Ge 8.4 per nm² at 2.34–2.87 Å, Pd–Pt 31.5 per nm² at 2.64–3.14 Å", "structure": {"cell_A": [[-7.096, 0.0, 0.0], [-3.548, -13.423, 0.0], [0.0, 0.0, 38.4]], "symbols": "Pt Ge Pt Pt Pt Ge Pt Ge Pt Pt Ge Pt Pt Pt Ge Pt Ge Pt Pt Ge Pt Pt Pt Ge Pt Ge Pt Pt Ge Pt Pt Pt Ge Pt Ge Pt Pt Ge Pt Pt Pt Ge Pt Ge Pt Pt Ge Pt Pt Pt Ge Pt Ge Pt Pt Ge Pt Pt Pt Ge Pt Ge Pt Pt Ge Pt Pt Pt Ge Pt Ge Pt Sr Pd Pd Pd Pd Pd Sr Pd Pd Pd Pd Pd Sr Pd Pd Pd Pd Pd Sr Pd Pd Pd Pd Pd Sr Pd Pd Pd Pd Pd Sr Pd Pd Pd Pd Pd Sr Pd Pd Pd Pd Pd Sr Pd Pd Pd Pd Pd Sr Pd Pd Pd Pd Pd Sr Pd Pd Pd Pd Pd Sr Pd Pd Pd Pd Pd Sr Pd Pd Pd Pd Pd", "substrate_atoms": 72, "positions_from_the_learned_potential_A": [[-7.13, -5.21, 7.37], [-5.36, -0.32, 7.35], [-5.36, -2.89, 7.71], [-7.13, -0.99, 9.05], [-5.36, -5.43, 9.5], [-7.13, -3.51, 9.32], [-5.36, -2.47, 10.95], [-5.24, -6.84, 11.38], [-7.12, -4.65, 11.59], [-7.07, -1.27, 12.76], [-5.27, -3.37, 13.21], [-5.34, -5.84, 13.59], [-7.14, -4.22, 14.85], [-5.56, -1.9, 15.16], [-7.54, -6.59, 16.01], [-5.37, -5.57, 16.58], [-5.37, -3.26, 17.36], [-7.28, -1.73, 17.44], [-3.58, -5.21, 7.37], [-1.81, -0.32, 7.35], [-1.81, -2.89, 7.71], [-3.59, -0.99, 9.05], [-1.81, -5.43, 9.5], [-3.58, -3.51, 9.32], [-1.81, -2.47, 10.95], [-8.79, -6.84, 11.38], [-3.57, -4.65, 11.59], [-3.55, -1.21, 12.89], [-1.8, -3.51, 13.16], [-1.77, -5.99, 13.72], [-3.52, -4.11, 14.97], [-1.5, -1.68, 14.93], [-3.66, -6.82, 15.14], [-2.56, -6.0, 17.28], [-1.67, -3.67, 16.59], [-3.31, -1.9, 17.01], [-7.13, -11.92, 7.37], [-5.36, -7.03, 7.35], [-5.36, -9.6, 7.71], [-7.13, -7.7, 9.05], [-5.36, -12.14, 9.5], [-7.13, -10.22, 9.32], [-5.36, -9.18, 10.95], [-1.7, -0.13, 11.38], [-7.12, -11.36, 11.59], [-7.07, -7.9, 12.75], [-5.52, -10.04, 13.27], [-5.27, -12.51, 13.61], [-7.18, -11.02, 15.09], [-5.83, -8.37, 15.15], [-3.65, -0.16, 15.21], [-6.24, -12.4, 17.38], [-5.94, -9.81, 17.21], [-8.04, -8.44, 17.75], [-3.58, -11.92, 7.37], [-8.91, -7.03, 7.35], [-8.91, -9.6, 7.71], [-3.59, -7.7, 9.05], [-8.91, -12.14, 9.5], [-3.58, -10.22, 9.32], [-8.9, -9.18, 10.95], [-5.24, -0.13, 11.38], [-3.57, -11.36, 11.59], [-3.57, -8.02, 12.87], [-8.86, -10.3, 13.12], [-9.07, -12.68, 13.72], [-3.62, -10.68, 14.85], [-8.69, -8.63, 14.92], [-4.29, -12.91, 16.0], [-9.12, -12.91, 16.79], [-9.01, -10.43, 16.8], [-3.69, -8.57, 16.84], [-6.05, -7.39, 30.85], [-6.94, -10.75, 31.05], [-3.83, -5.71, 29.5], [-3.61, -8.23, 28.71], [-5.83, -9.91, 28.71], [-6.05, -7.39, 27.89], [-8.27, -9.06, 26.37], [-4.72, -9.07, 26.37], [-6.05, -7.39, 24.84], [-5.83, -9.91, 24.06], [-3.61, -8.23, 24.06], [-8.27, -9.06, 23.23], [-5.89, -7.32, 21.72], [-6.98, -10.86, 21.76], [-3.66, -5.75, 19.83], [-3.38, -8.42, 19.46], [-5.77, -9.79, 19.63], [-5.67, -7.39, 18.49], [-3.39, -10.74, 30.85], [-0.73, -0.68, 31.05], [-8.27, -9.07, 29.5], [-8.05, -11.59, 28.71], [-10.26, -13.26, 28.71], [-3.39, -10.75, 27.89], [-5.61, -12.42, 26.37], [-9.16, -12.43, 26.37], [-3.39, -10.75, 24.84], [-10.27, -13.27, 24.06], [-8.05, -11.59, 24.06], [-5.59, -12.42, 23.3], [-3.38, -10.8, 21.64], [-0.76, -0.65, 21.72], [-8.14, -8.99, 20.46], [-8.24, -11.26, 19.07], [-10.37, -13.2, 19.42], [-3.9, -11.05, 18.11], [-4.28, -0.68, 30.85], [-5.17, -4.04, 31.05], [-5.61, -12.43, 29.5], [-1.84, -1.52, 28.71], [-4.05, -3.2, 28.71], [-4.28, -0.68, 27.89], [-6.5, -2.35, 26.37], [-2.95, -2.36, 26.37], [-4.28, -0.68, 24.84], [-4.06, -3.2, 24.06], [-1.84, -1.52, 24.06], [-6.5, -2.38, 23.2], [-4.3, -0.69, 21.85], [-5.12, -4.11, 21.67], [-5.76, -12.39, 20.06], [-1.92, -1.46, 19.46], [-3.98, -3.15, 19.43], [-4.38, -0.53, 19.0], [-1.62, -4.03, 30.85], [-2.51, -7.39, 31.05], [-6.5, -2.36, 29.5], [-6.28, -4.88, 28.71], [-8.49, -6.55, 28.71], [-1.62, -4.04, 27.89], [-3.84, -5.71, 26.37], [-7.38, -5.71, 26.37], [-1.62, -4.04, 24.84], [-8.49, -6.55, 24.06], [-6.27, -4.88, 24.06], [-3.84, -5.7, 23.35], [-1.64, -4.02, 21.84], [-2.54, -7.28, 21.75], [-6.5, -2.35, 20.09], [-6.08, -4.86, 19.22], [-8.16, -6.5, 19.6], [-1.46, -4.01, 18.89]], "relaxed_positions_A": [[-7.13, -5.21, 7.37], [-5.36, -0.32, 7.35], [-5.36, -2.89, 7.71], [-7.13, -0.99, 9.05], [-5.36, -5.43, 9.5], [-7.13, -3.51, 9.32], [-5.36, -2.47, 10.95], [-5.24, -6.84, 11.38], [-7.12, -4.65, 11.59], [-7.07, -1.19, 12.76], [-5.29, -3.35, 13.23], [-5.34, -5.82, 13.58], [-7.12, -4.25, 14.99], [-5.6, -1.84, 15.13], [-7.48, -6.6, 16.04], [-5.28, -5.66, 16.61], [-5.42, -3.32, 17.29], [-7.28, -1.75, 17.43], [-3.58, -5.21, 7.37], [-1.81, -0.32, 7.35], [-1.81, -2.89, 7.71], [-3.59, -0.99, 9.05], [-1.81, -5.43, 9.5], [-3.58, -3.51, 9.32], [-1.81, -2.47, 10.95], [-8.79, -6.84, 11.38], [-3.57, -4.65, 11.59], [-3.56, -1.24, 12.89], [-1.74, -3.52, 13.15], [-1.74, -5.97, 13.68], [-3.51, -4.14, 14.96], [-1.55, -1.77, 14.91], [-3.6, -6.83, 15.1], [-2.48, -6.0, 17.29], [-1.73, -3.65, 16.65], [-3.41, -1.92, 17.01], [-7.13, -11.92, 7.37], [-5.36, -7.03, 7.35], [-5.36, -9.6, 7.71], [-7.13, -7.7, 9.05], [-5.36, -12.14, 9.5], [-7.13, -10.22, 9.32], [-5.36, -9.18, 10.95], [-1.7, -0.13, 11.38], [-7.12, -11.36, 11.59], [-7.08, -7.92, 12.76], [-5.51, -10.06, 13.26], [-5.32, -12.52, 13.62], [-7.13, -11.04, 15.23], [-5.78, -8.38, 15.12], [-3.62, -0.17, 15.21], [-6.09, -12.48, 17.42], [-5.89, -9.86, 17.17], [-7.99, -8.46, 17.81], [-3.58, -11.92, 7.37], [-8.91, -7.03, 7.35], [-8.91, -9.6, 7.71], [-3.59, -7.7, 9.05], [-8.91, -12.14, 9.5], [-3.58, -10.22, 9.32], [-8.9, -9.18, 10.95], [-5.24, -0.13, 11.38], [-3.57, -11.36, 11.59], [-3.57, -8.0, 12.87], [-8.8, -10.22, 13.14], [-8.95, -12.61, 13.68], [-3.58, -10.73, 14.83], [-8.65, -8.63, 14.99], [-4.23, -13.02, 15.92], [-9.1, -12.84, 16.79], [-9.04, -10.39, 16.81], [-3.7, -8.55, 16.88], [-6.07, -7.37, 30.87], [-6.96, -10.73, 31.07], [-3.85, -5.69, 29.52], [-3.63, -8.21, 28.73], [-5.85, -9.89, 28.73], [-6.07, -7.37, 27.91], [-8.29, -9.04, 26.39], [-4.74, -9.05, 26.39], [-6.07, -7.37, 24.85], [-5.85, -9.89, 24.08], [-3.63, -8.21, 24.08], [-8.29, -9.03, 23.25], [-5.9, -7.31, 21.76], [-7.02, -10.84, 21.77], [-3.66, -5.72, 19.83], [-3.4, -8.4, 19.5], [-5.83, -9.8, 19.63], [-5.68, -7.37, 18.59], [-3.41, -10.72, 30.87], [-0.75, -0.66, 31.07], [-8.29, -9.05, 29.52], [-8.07, -11.56, 28.73], [-10.28, -13.24, 28.73], [-3.41, -10.73, 27.91], [-5.63, -12.4, 26.39], [-9.18, -12.4, 26.39], [-3.41, -10.73, 24.85], [-10.29, -13.24, 24.08], [-8.07, -11.56, 24.08], [-5.6, -12.4, 23.3], [-3.39, -10.78, 21.68], [-0.78, -0.65, 21.71], [-8.17, -8.96, 20.49], [-8.18, -11.24, 19.06], [-10.39, -13.2, 19.39], [-3.84, -10.96, 18.25], [-4.3, -0.65, 30.87], [-5.19, -4.01, 31.07], [-5.63, -12.4, 29.52], [-1.86, -1.5, 28.73], [-4.07, -3.17, 28.73], [-4.3, -0.66, 27.91], [-6.52, -2.33, 26.39], [-2.97, -2.34, 26.39], [-4.3, -0.66, 24.85], [-4.08, -3.18, 24.08], [-1.86, -1.5, 24.08], [-6.51, -2.36, 23.2], [-4.32, -0.68, 21.87], [-5.13, -4.09, 21.67], [-5.76, -12.39, 20.14], [-1.92, -1.42, 19.39], [-4.0, -3.11, 19.42], [-4.39, -0.48, 19.01], [-1.64, -4.01, 30.87], [-2.52, -7.37, 31.07], [-6.51, -2.34, 29.52], [-6.29, -4.85, 28.73], [-8.51, -6.53, 28.73], [-1.64, -4.01, 27.91], [-3.86, -5.69, 26.39], [-7.4, -5.69, 26.39], [-1.64, -4.01, 24.85], [-8.51, -6.53, 24.08], [-6.29, -4.85, 24.08], [-3.86, -5.67, 23.39], [-1.66, -4.0, 21.86], [-2.56, -7.24, 21.77], [-6.51, -2.33, 20.08], [-6.09, -4.82, 19.19], [-8.16, -6.49, 19.62], [-1.47, -4.0, 18.94]], "largest_force_eV_per_A": 0.037}, "run_times": ["structure search with the learned potential PET-MAD and D3 (144 atoms): 442 s on 16 vCPUs (AMD EPYC).", "r²SCAN+rVV10 relaxation of a slab in our DFT code, 5 runs (72 to 144 atoms): 84 to 565 s each on 16 vCPUs (AMD EPYC, Intel Xeon).", "r²SCAN+rVV10 single point of a slab in our DFT code, 2 runs (144 atoms): 323 to 427 s each on 60 vCPUs (AMD EPYC, Intel Xeon).", "r²SCAN+rVV10 single point of a slab in our DFT code, 3 runs (72 atoms): 106 to 235 s each on 16 vCPUs (AMD EPYC)."]}